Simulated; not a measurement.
{"formula": "MnPt3Zn2", "space_group": "P4/mmm", "property": "magnetocrystalline anisotropy and orbital moments", "method": {"name": "r²SCAN with spin–orbit coupling, in the projected form, by second variation, summed by tetrahedra", "program": "dft", "known_error": "On 20 ferromagnetic metals in our tests, given their measured structures and orders, it had the measured easy direction for 16 and the anisotropy constant within a factor of two for 10, but another order can reverse its sign. r²SCAN has no unique form for spins that can tilt. On 60 random magnets with small cells, in the DFT code but with smearing, older PAW data and coarser k-meshes, the spin–orbit part in its multicollinear form, which we trust less, differed from the projected form's by a median of 21%, and had the other sign for 6. In the projected form, second variation came within 10% of self-consistent runs for 56 of the 58 of those that had both."}, "notes": ["In the calculated order, spins are opposed in all of the Mn–Mn pairs at 2.86 Å and in none at 4.04 Å. The real crystal's pattern can be another.", "With so heavy an element, second variation can be a third off a self-consistent result.", "The anisotropy is for 0 K, and includes the dipolar energy. We haven't tested the orbital moments against measurements.", "The remaining notes are on the crystal's structure and ground state.", "r²SCAN can give a metal moments that are too large, or that the real one lacks, and can choose the wrong order."], "structure": {"cell": {"a": 2.858, "c": 10.532}, "sites": [["Mn", "1a", 0, 0, 0], ["Pt", "1d", 0.5, 0.5, 0.5], ["Pt", "2h", 0.5, 0.5, 0.172], ["Zn", "2g", 0, 0, 0.3363]], "relaxed_in": "r²SCAN", "starting_structure": "a calculated one from the Alexandria database"}, "values": {"anisotropy_constant_MJ_per_m3": -0.34, "anisotropy_energy_meV_per_magnetic_atom": -0.18, "easy_plane_at_right_angles_to": "c", "direction_is_clear_of_the_k_point_error": true, "orbital_moments_μB": {"spins along c": {"Mn": 0.031}, "spins along a": {"Mn": 0.025}}}, "ground_state": {"method": "r²SCAN", "program": "dft", "energy_above_hull_meV_per_atom": 2, "magnetic_order": "antiferromagnetic"}, "notes_on_the_results": {"notes": ["Spin–orbit coupling is added to the collinear state by second variation. In r²SCAN the spin moments within atomic spheres are Mn ±4.05 μB.", "The spins lie in the plane at right angles to c. Along c they cost 0.182 meV per magnetic atom more, so K = −0.339 MJ/m³, to within about 0.068 from the k-points and how they are summed.", "In meV per magnetic atom, the energy along a less that along c is made of −0.278 from spin–orbit coupling in second variation with smearing, +0.018 from removing the smearing and +0.078 from the dipolar fields between the atoms (without a sample's shape). Half the change in each element's spin–orbit energy is Mn −0.405, Pt +0.190, Zn +0.015. That splits what two elements cause together equally between them, and would add up to the first part if second order were exact.", "Orbital moments are means over a site's atoms, projected on orthogonalised (Löwdin) atomic orbitals, in second variation, and positive where parallel to the atom's spin.", "The dipolar part is summed over the spin density of the run without spin–orbit coupling. It leaves out each atom's field on itself, taking an atom to be all the points that lie nearest to it.", "In its projected form, r²SCAN sees the spin density only along the direction that is being tested, so a tilt of the spins away from that direction has no exchange field.", "The finest k-mesh has 8,748 points. The directions' energies are summed on it by tetrahedra, which have no smearing but converge more slowly with the k-mesh. The density, the spin and orbital moments and the elements' shares have a Gaussian smearing of 0.1 eV. The PAW data and the cutoff, of 627 eV, are the defaults of the DFT code."]}, "run_times": {"this_property": ["r²SCAN single point (12 atoms, 324 k-points, spin-polarised): 40 s on 4 vCPUs (Intel Xeon).", "NumPy and SciPy, dipolar sum over the spin density: 8 s on 4 vCPUs (Intel Xeon).", "r²SCAN single point with force-theorem magnetic anisotropy, continued from the converged state, 2 runs (12 atoms, 324 k-points, spin-polarised): 5.9 min (2,592-point k-mesh for the non-self-consistent bands) and 12 min (8,748-point k-mesh for the non-self-consistent bands) on 4 vCPUs (Intel Xeon).", "Together these used 74 vCPU-minutes."]}}